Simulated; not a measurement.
{"formula": "TiCrGeC", "space_group": "P-3m1", "property": "electric field gradients and quadrupole couplings", "method": {"name": "r²SCAN", "program": "dft", "known_error": "In our tests on 74 crystals, none a known magnet or with a U, 83 quadrupole couplings lay typically 10% from the measured ones, but small ones can be far off, and in four salts with nearly degenerate d orbitals Fe's Mössbauer splittings were mostly 1.6 to 3 times too large."}, "notes": ["The gradients are for atoms at rest. Vzz is the tensor's principal value of largest size. A coupling is the size of eQVzz/h, for the isotope's tabulated quadrupole moment Q (Stone, IAEA, INDC(NDS)-0833, 2021). A site's number counts its element's sites in the structure's order.", "The gradients are those of the magnetic state, whose order, uneven filling of the orbitals or slight distortion can give a site a gradient or an asymmetry that the structure's symmetry forbids. Where it makes a site's atoms differ, the largest is given. An NQR line leaves out the hyperfine field of that order, which would split it.", "The remaining notes are on the crystal's structure and ground state.", "r²SCAN puts the magnetic metals Cr, Fe and Co too low in energy beside many of their compounds, so one that has been made can seem unstable, most of all where that element is among its competing phases.", "r²SCAN can give a metal moments that are too large, or that the real one lacks, and can choose the wrong order."], "caution": "Some of these results are doubtful; see the notes after them.", "structure": {"cell": {"a": 3.059, "c": 12.531}, "sites": [["Ti", "2d", "1/3", "2/3", 0.0928], ["Cr", "2d", "1/3", "2/3", 0.4197], ["Ge", "2d", "1/3", "2/3", 0.7417], ["C", "1a", 0, 0, 0], ["C", "1b", 0, 0, 0.5]], "relaxed_in": "r²SCAN", "starting_structure": "a calculated one, made by putting other elements into a structure from the Materials Project or the Crystallography Open Database and relaxing it with the learned potential PET-OMat"}, "values": {"sites": {"Ti": {"Vzz_1e21_V_per_m2": 0.64, "asymmetry": 0.0, "Vzz_axis": "along c", "isotope": "49Ti", "quadrupole_coupling_size_MHz": 3.82, "highest_NQR_line_MHz": 0.819}, "Cr": {"Vzz_1e21_V_per_m2": -0.02}, "Ge": {"Vzz_1e21_V_per_m2": -19.8, "asymmetry": 0.0, "isotope": "73Ge", "quadrupole_coupling_size_MHz": 93.7, "highest_NQR_line_MHz": 15.6}, "C1": {"Vzz_1e21_V_per_m2": 0.16, "asymmetry": 0.0}, "C2": {"Vzz_1e21_V_per_m2": 0.22, "asymmetry": 0.0}}}, "ground_state": {"method": "r²SCAN", "program": "dft", "energy_above_hull_meV_per_atom": 28, "magnetic_order": "antiferromagnetic"}, "notes_on_the_results": {"notes": ["At Cr, Ge, C1 and C2, a coarser mesh of k-points may change the gradient by up to a quarter, or by 0.04 × 10²¹ V/m² where it is small.", "At Cr the asymmetry comes out as 0.00, and 53Cr's coupling and highest NQR line as 0.057 and 0.029 MHz. Only Vzz is given as a value, and it shows only that the gradient is near zero, since in a metal so small a one may be mostly the k-mesh's noise."]}, "run_times": {"this_property": ["r²SCAN single point with electric field gradients, 2 runs (8 atoms, spin-polarised): 61 s (1,764 k-points) and 85 s (4,500 k-points) on 16 vCPUs (AMD EPYC)."]}}